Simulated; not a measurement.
{"formula": "CrFe4Pd", "space_group": "F-43m", "property": "magnetic moments under pressure", "method": {"name": "r²SCAN, from cells of slightly less and more volume with the shape and atoms relaxed, at 0 K", "program": "dft", "known_error": "In our tests of r²SCAN on three strongly magnetic metals, the net moment's fall with pressure was within 12% of the measured one in two of them, but three times too small in YFe₂, and in 29 crystals whose d ln m/d ln V was 1 or more, another meta-GGA found no magnetic order in half, and typically differed by a factor of two in the rest."}, "notes": ["The remaining notes are on the crystal's structure and ground state.", "r²SCAN puts the magnetic metals Cr, Fe and Co too low in energy beside many of their compounds, so one that has been made can seem unstable, most of all where that element is among its competing phases.", "r²SCAN can give a metal moments that are too large, or that the real one lacks, and can choose the wrong order."], "values": {"log_moment_slope_with_log_volume": 0.66, "hydrostatic_bulk_modulus_GPa": 146}, "structure": {"cell": {"a": 6.781}, "sites": [["Cr", "4a", 0, 0, 0], ["Fe", "16e", 0.6251, 0.6251, 0.6251], ["Pd", "4c", 0.25, 0.25, 0.25]], "relaxed_in": "r²SCAN", "starting_structure": "a calculated one from the Alexandria database"}, "ground_state": {"method": "r²SCAN", "program": "dft", "energy_above_hull_meV_per_atom": 87, "magnetic_order": "ferrimagnetic"}, "notes_on_the_results": {"notes": ["With 2% less and more volume (steps of 0.02 in ln V), and the shape and atoms relaxed, in the same magnetic order, the pressure changes by +3.05 and −2.80 GPa, which is a bulk modulus of 146 GPa.", "The integral of the spin density's size, which is 2.62 μB per atom, changes by −1.36% when squeezed and by +1.29% when stretched, so d ln m/d ln V is 0.66. The net moment changes by −0.043 and +0.036 μB per formula unit."]}, "run_times": {"this_property": ["r²SCAN relaxation in a fixed cell, 3 runs (6 atoms, 11×11×11 k-mesh, spin-polarised): from 8 s (3 steps) to 17 s (2 steps) on 16 vCPUs, summing to 40 s."]}}